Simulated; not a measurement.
{"formula": "AgAu9Sn2", "space_group": "P-1", "property": "Mössbauer parameters", "of": {"nucleus": "119Sn"}, "method": {"name": "r²SCAN", "program": "dft", "known_error": "In our tests its isomer shifts missed 27 measured ones by 0.12 mm/s on average, and its splittings were typically a quarter off, and too large for tin(II)."}, "notes": ["The parameters are for atoms at rest. Velocities are for the γ ray of 23.87 keV. The splitting has the sign of eQVzz, for the excited level's tabulated quadrupole moment Q of −132 mb (Stone, IAEA, INDC(NDS)-0833, 2021).", "The isomer shift is against CaSnO₃ or SnO₂, from the density at the nucleus by a straight line that is fitted to the measured shifts of 27 sites. How well it ranks similar crystals hasn't been tested.", "Spin–orbit coupling is left out, which can move the gradients at and beside Au and Sn. In our tests it moved some heavy elements' by next to nothing, and Bi's in Bi₂Se₃ by over half.", "Where the asymmetry is near 1, the signs and Vzz's axis say little."], "values": {"sites": {"Sn": {"isomer_shift_mm_per_s": 2.44, "quadrupole_splitting_mm_per_s": -1.19, "Vzz_1e21_V_per_m2": 12.6, "asymmetry": 0.92, "Vzz_axis": "at 70° to its shortest bond (to Au)"}}}, "structure": {"cell": {"a": 5.455, "b": 6.85, "c": 7.326, "alpha": 67.15, "beta": 85.86, "gamma": 76.98}, "sites": [["Ag", "1a", 0, 0, 0], ["Au", "1d", 0.5, 0, 0], ["Au", "2i", 0.1383, 0.4067, 0.828], ["Au", "2i", 0.2018, 0.194, 0.2363], ["Au", "2i", 0.2239, 0.7715, 0.5062], ["Au", "2i", 0.2832, 0.0998, 0.6346], ["Sn", "2i", 0.3707, 0.5437, 0.2668]], "relaxed_in": "r²SCAN", "starting_structure": "a calculated one from the Alexandria database"}, "ground_state": {"method": "r²SCAN", "program": "dft", "energy_above_hull_meV_per_atom": 85, "magnetic_order": "none"}, "notes_on_the_results": {"notes": ["By Löwdin's projections, Sn's valence shell holds 1.73 s and 2.67 p electrons, of which the p orbital along the axis of Vzz holds 0.80 electrons, and the two across it 0.93 each on average. These counts move charge from anions to cations, so they compare only between sites with like neighbours, and to about 0.03 electron. In our tests an imbalance of under 0.2 electron followed the gradient poorly. In a few test crystals an s electron was worth about +3.6 mm/s of shift, and a p electron −0.4."]}, "run_times": {"this_property": ["r²SCAN single point with electric field gradients, 2 runs (12 atoms): 21 s (420 k-points) and 29 s (840 k-points) on 16 vCPUs (AMD EPYC).", "r²SCAN single point (12 atoms, 420 k-points): 51 s on 16 vCPUs (Intel Xeon).", "Together these used 27 vCPU-minutes."]}}